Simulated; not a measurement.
{"fragment": "SiH3CH3", "formula": "SiCH6", "covered_by": "F*, 8 in the cell, or 5.1 a nm²", "face": "PtSi(011)", "about": "Part of a network of reactions for the thermal atomic layer deposition of PtSi on itself. The slab was cut from the crystal at rev-vdW-DF2's lattice (a = 5.657, b = 3.626, c = 5.967 Å), and is 8.2 Å thick, with its lowest 50% of atoms held and Si outermost. In rev-vdW-DF2 it had the lowest surface energy of 37 endings of 9 low-index faces that aren't polar, each in its smallest cell, at chemical potentials midway between those of the film's equilibria with its two neighbouring solids. In rev-vdW-DF2's tests of this slab with Cl, CO and an adatom, a finer k-mesh than the energies' moved an energy of adsorption by up to 0.02 eV (1.4%), and more held layers by 0.11 eV (9.7%), where the percentages are of those energies' mean size.", "method": "Plane-wave PAW DFT in our DFT code. rev-vdW-DF2 made the structures and vibrations, from starts that learned potentials proposed, and r²SCAN+rVV10, optB88-vdW and RPBE are single points on those structures. optB88-vdW is close kin to rev-vdW-DF2, so their agreement shows little. RPBE has no dispersion, so it binds large fragments too weakly, to the slab and to each other. A star marks what is adsorbed. Energies are electronic, with no zero-point energy unless they say so. PET-MAD ran with D3 dispersion. The slab is Pt48Si48, with its lowest 48 atoms held, in a cell of 1.58 nm² by 25 Å, with a dipole correction. Its k-mesh is 2×2 shifted for structures and 2×2 shifted for energies, which are extrapolated from a Gaussian smearing of 0.2 eV. Each energy had a search for lower electronic states. rev-vdW-DF2's also tested for a magnet, and the other methods have spin only where it found one. In a bond or a structure the slab's atoms are marked (s) and the layer's (l), and z is from the slab's highest atom under the layer alone. Atoms count as bonded within 1.22 times the sum of their covalent radii plus 0.1 Å, and hollows of different stacking aren't told apart. Wavenumbers are with the slab held still, so by the reduced mass the stretch of a bond to one of its atoms is too low, by up to about half where that atom is much the lighter. The layer is held still too, so the stretch of a heavy atom's bond to one of its light atoms can be several times too low. The layer's copies are spectators, and whatever the equation names is added to them. Every structure has that same count, which stay whole on the slab but are arranged anew, and its energy is taken against the layer alone, as its own search arranged it, which needn't be the lowest way. What is added can squeeze the spectators into the rest of a small cell, which can cost more than on a wide face at this coverage. Only a metal atom that is added, bare or in a complex, may bond to spectators, and not if one of its ligands is their like. Any other bond to one counts as another species, and so as another step. Whether such a layer would form, or last at a process's temperature, isn't tested here.", "the_layer_alone_in_rev-vdW-DF2": {"copies_by_their_bonds": {"F to 1 Si": 8}}, "known_errors": ["Against 9 binding energies of H, O and small molecules on Ru, Rh and Ir, derived from measurements, the mean absolute error was 0.33 eV (29% of the mean size) in rev-vdW-DF2, 0.49 (43%) in r²SCAN+rVV10, 0.33 (29%) in optB88-vdW and 0.29 (25%) in RPBE. In rev-vdW-DF2, all of them were too strong. RPBE's error is mostly that of NH₃ and two alkanes, which it binds too weakly or not at all. In rev-vdW-DF2, 7 differences between them of over 0.2 eV (0.61 on average) were 25% off, and 100% had the right sign. So rev-vdW-DF2 missed our pass mark (0.2 eV and 25%, with differences under 50% off and 85% right in sign). Trends between faces are barely tested. No measured case had a halogen, a precursor or a large ligand, or was on Mo or a compound.", "That check is of clean faces. Among spectators only two values were checked, water's binding among O on Ru and CO's barrier to burning among O on Rh (with 0.44 of a layer, against the measured 0.5), and the mean absolute error was 0.18 eV (20% of the mean size) in rev-vdW-DF2, 0.33 (37%) in r²SCAN+rVV10, 0.18 (21%) in optB88-vdW and 0.27 (30%) in RPBE. These are too few for a pass.", "A lower arrangement may exist. A fragment that is no step's reactant has seldom had such a start.", "Of 161 random states and tops on covered faces, a search twice as long from another seed found one lower by over 0.1 eV for 29 (18%), by 1.12 eV at most, and only a higher one for 25. It found one for 1 of the 2 that had none.", "In 14 random cases with no spin in the narrower cells, VASP's r²SCAN+rVV10 gave the saddles' heights over their two ends within 0.008 eV of this program's on average (1.0% of their mean size), and 0.04 eV at worst."], "search": "The learned potential PET-MAD relaxed 56 starts, and then 32 changes to the lowest. The starts brought the free molecule down onto the layer or into a hole in it, or took its poses from the clean face, so a lower form may lie behind a barrier. Some were set aside, as one of the slab's atoms left its site (22 starts); a spectator rose out of contact with the slab (8 starts). Another learned potential relaxed the lowest again. DFT relaxed 4 of the proposed structures.", "reaction": "SiH3CH3(g) → SiH3CH3*", "its_energy_eV": {"covered": {"rev-vdW-DF2": -0.4, "r²SCAN+rVV10": -0.48, "optB88-vdW": -0.47, "RPBE": 0.31, "range": "0.79 eV, 190% of their mean size (0.08 eV without RPBE)", "signs": "differ, but only by RPBE's"}, "clean": {"rev-vdW-DF2": -0.3, "r²SCAN+rVV10": -0.33, "optB88-vdW": -0.38, "RPBE": 0.17}}, "rise_from_the_clean_face_eV": {"rev-vdW-DF2": -0.1, "r²SCAN+rVV10": -0.15, "optB88-vdW": -0.09, "RPBE": 0.15, "range": "0.30 eV, 245% of their mean size (0.06 eV without RPBE)", "signs": "differ, but only by RPBE's"}, "in_rev-vdW-DF2": {"bonded": "H to 1 Pt", "bonded_on_the_clean_face": "no bond to the slab", "bonds_to_the_slab_Å": {"H6–Pt(s)": [1.98]}, "own_bonds_Å": {"C1–H2": 1.1, "C1–H3": 1.1, "C1–H4": 1.1, "C1–Si5": 1.86, "Si5–H6": 1.57, "Si5–H7": 1.48, "Si5–H8": 1.49}, "bader_charge_e": 0.18, "bader_charges_e": {"C1": -0.74, "H2": 0.04, "H3": 0.05, "H4": 0.03, "Si5": 2.63, "H6": -0.55, "H7": -0.63, "H8": -0.64}, "work_function_eV": {"the_layer_alone": 6.17, "with_it": 5.62}, "wavenumbers_cm-1": "55 82 104 120 142 145 335 520 541 697 812 835 842 863 929 1242 1403 1408 1700 2177 2209 2953 3021 3059", "to_the_nearest_spectators_Å": ["H3–F(l) 2.59", "Si5–F(l) 3.11", "Si5–F(l) 3.29"], "structure_Å": "C1 0.00 0.00 3.19; H2 0.79 0.69 2.86; H3 -0.96 0.34 2.79; H4 -0.05 0.04 4.29; Si5 0.39 -1.74 2.67; H6 0.60 -1.75 1.11; H7 1.67 -2.25 3.24; H8 -0.71 -2.73 2.86; Pt(s) 1.18 -1.90 -0.78; F(l) -1.97 2.39 1.57; F(l) 3.02 -0.46 1.60; F(l) -2.66 -1.24 1.55"}, "notes": ["SiH3CH3* is bound differently on the clean face (no bond to the slab), so the two faces' values are of unlike states."], "doubts": ["Some of these results are doubtful; see the notes after them."], "notes_on_the_results": {"doubts": ["On PET-MAD 9 of 56 starts of SiH3CH3* broke up, so it may split where it reaches the slab, as most of those starts put it in a ready hole in the layer. Its state is only the lowest that stayed whole."]}, "run_times": ["a search for a fragment's layers with the learned potential PET-MAD (120 atoms): 4,439 s on 16 vCPUs (AMD EPYC).", "anneals by molecular dynamics, and relaxations with a learned potential, and not DFT (104 atoms): 102 s on one shared H100.", "relaxations with a learned potential, and not DFT, 2 runs (104 to 112 atoms): 1 s each on one shared H100.", "rev-vdW-DF2 relaxation of a slab in our DFT code, 6 runs (104 to 112 atoms): 95 to 464 s each on 16 vCPUs (AMD EPYC, Intel Xeon).", "rev-vdW-DF2 single point on a slab in our DFT code, with a search for lower electronic states, 3 runs (104 to 112 atoms): 52 to 602 s each on 16 vCPUs (AMD EPYC, Intel Xeon).", "a search for a fragment's poses with the learned potential PET-MAD (104 atoms): 218 s on 16 vCPUs (AMD EPYC).", "a search for a fragment's poses among spectators with the learned potential PET-MAD (112 atoms): 630 s on 16 vCPUs (AMD EPYC).", "r²SCAN+rVV10 single point on a slab in our DFT code, with a search for lower electronic states, 2 runs (104 to 112 atoms): 228 to 316 s each on 16 vCPUs (AMD EPYC, Intel Xeon).", "optB88-vdW single point on a slab in our DFT code, with a search for lower electronic states, 2 runs (104 to 112 atoms): 65 to 110 s each on 16 vCPUs (AMD EPYC, Intel Xeon).", "RPBE single point on a slab in our DFT code, with a search for lower electronic states, 2 runs (104 to 112 atoms): 36 to 98 s each on 16 vCPUs (AMD EPYC, Intel Xeon).", "rev-vdW-DF2 force constants of an adsorbate by finite differences in our DFT code, 2 runs (112 atoms): 909 to 1,389 s each on 16 vCPUs (Intel Xeon)."]}